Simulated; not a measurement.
{"formula": "BS2", "space_group": "P2_1/c", "property": "Bader charges", "method": {"name": "r²SCAN+rVV10, with Bader's analysis of the density", "program": "our DFT code", "known_error": "In our tests on over 100 crystals, our DFT code's and VASP's mean charges of an element differed by 0.01 e in the median, and by about 0.3 e at most, in perchlorates, where our DFT code's match a calculation with all the electrons."}, "notes": ["Sites are numbered by element in the order of the structure's list, and are given only where an element's atoms differ by 0.05 e or more.", "A Bader charge is not an oxidation state: in a salt it's usually smaller, and in an alloy it also counts how the atoms share the space.", "Our own script averages the atoms' charges, and gives any maximum of the density on a bond between two like atoms of a non-metal or metalloid to those atoms.", "The remaining notes are on the crystal's structure and ground state.", "The gap in r²SCAN+rVV10 is typically 20 to 30% too narrow, by our tests."], "structure": {"cell": {"a": 6.805, "b": 10.544, "c": 7.682, "beta": 117.67}, "sites": [["B", "4e", 0.02, 0.1344, 0.2516], ["B", "4e", 0.1728, 0.6334, 0.7655], ["S", "4e", 0.0832, 0.1977, 0.759], ["S", "4e", 0.2451, 0.5857, 0.2752], ["S", "4e", 0.245, 0.0329, 0.2728], ["S", "4e", 0.3886, 0.7393, 0.7845]], "relaxed_in": "r²SCAN+rVV10", "starting_structure": "a calculated one from the Materials Cloud three-dimensional crystals database, as copied in the data set Massive Atomic Diversity"}, "values": {"mean_charges_e": {"B": 1.76, "S": -0.88}, "charges_of_unlike_sites_e": {"S1": -1.17, "S2": -0.58, "S3": -1.2, "S4": -0.58}, "mean_basin_volumes_Å3": {"B": 4.3, "S": 28.4}}, "ground_state": {"method": "r²SCAN+rVV10", "program": "our DFT code", "energy_above_hull_meV_per_atom": 0, "magnetic_order": "none"}, "run_times": {"this_property": ["Our DFT code, r²SCAN+rVV10 single point with Bader charges (24 atoms, 90 k-points): 20 s on 16 vCPUs (Intel Xeon)."]}}